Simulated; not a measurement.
{"formula": "BaIr2Sb2", "space_group": "P2_1/m", "property": "orbital make-up of the electronic states", "method": {"name": "r²SCAN, with Löwdin's projections of the states", "program": "our DFT code", "known_error": "In our tests on 61 crystals, our DFT code and VASP agreed within 0.05 eV on a centre and 1 point on a share nine times in ten, but another choice of orbitals often changes a share by 10 to 60% of itself, and typically moves a centre by 0.1 eV, or by 0.3 for an early metal's d and 0.7 for a metal's p."}, "notes": ["Our DFT code projects the states on free atoms' orbitals, made orthogonal by Löwdin's method, and our own script averages over energy, so counts and shares are approximate.", "A shell's centre is the mean energy of the middle 80% of its filled states, over all its element's atoms, and its marks are the means around their 10% and 90% points. Its count includes its share of the bonds, so a formally empty shell has one too.", "Energies are from the Fermi level, and states are counted down to −12 eV, or −17 for Ba 5p, Sb 5s and Sb 5p. A shell may have gaps between its marks, so its centre is a mean and needn't be a level. Weight in a distant band can pull a mark far out, and the centre too.", "Densities of states are of both spins, and are converged to about 5%, except beside narrow peaks and in dips. Those at the Fermi level are averaged over about 0.1 eV, so beside a steep edge they take in its tail.", "The rest of the states lies in shells that aren't named, such as most elements' outer s, or in no orbital, as between the atoms. Most metals' empty p shells aren't projected on, so their neighbours' counts and shares take in part of that weight.", "The empty d shell of Ba is projected on for the shares, and not for the counts.", "The d shell of Ba is wide enough to take in part of the neighbours' states, so its weight at the Fermi level can be too high.", "These states are calculated without spin–orbit coupling, which would split Ba 5p, Ir 5d and Sb 5p."], "structure": {"cell": {"a": 4.767, "b": 4.687, "c": 10.411, "beta": 91.73}, "sites": [["Ba", "2e", 0.2408, 0.25, 0.2496], ["Ir", "2e", 0.2604, 0.25, 0.6195], ["Ir", "2e", 0.8128, 0.25, 0.0061], ["Sb", "2e", 0.2926, 0.25, 0.8804], ["Sb", "2e", 0.7528, 0.25, 0.5012]], "relaxed_in": "r²SCAN", "starting_structure": "a calculated one, made by putting other elements into a structure from the Materials Project or the Crystallography Open Database and relaxing it with the learned potential PET-OMat"}, "values": {"filled_shells": {"Ba 5p": {"electrons_per_atom": 6.0, "centre_eV": -13.23, "lower_mark_eV": -13.5, "upper_mark_eV": -11.7}, "Ir 5d": {"electrons_per_atom": 8.3, "centre_eV": -2.51, "lower_mark_eV": -4.6, "upper_mark_eV": -0.9}, "Sb 5s": {"electrons_per_atom": 1.6, "centre_eV": -9.99, "lower_mark_eV": -11.6, "upper_mark_eV": -5.0}, "Sb 5p": {"electrons_per_atom": 3.5, "centre_eV": -3.85, "lower_mark_eV": -6.5, "upper_mark_eV": -0.8}}, "states_at_the_fermi_level_per_eV_per_atom": 0.5, "mean_states_per_eV_per_atom_in_ranges_from_the_fermi_level": {"−1.5 to 0 eV": 0.67, "−0.3 to 0 eV": 0.57, "0 to 0.3 eV": 0.46, "0 to 1.5 eV": 0.45}, "shares_at_the_fermi_level_percent": {"Ir 5d": 47, "Sb 5p": 27, "Ba 5d": 15, "Sb 5s": 3, "the rest": 8}, "states_at_the_fermi_level_per_eV_per_atom_of_its_element": {"Ba 5d": 0.36, "Ir 5d": 0.59, "Sb 5s": 0.031, "Sb 5p": 0.34}}, "ground_state": {"method": "r²SCAN", "program": "our DFT code", "energy_above_hull_meV_per_atom": 50, "magnetic_order": "none"}, "notes_on_the_results": {"notes": ["Within 1.5 eV of the Fermi level the density of states, per eV and atom and averaged over about 0.1 eV, is highest (0.87) at the lower end of that range. Within 1.5 eV of the Fermi level it is lowest (0.25) at the upper end of that range."]}, "run_times": {"this_property": ["Our DFT code, r²SCAN single point with density of states, 2 runs (10 atoms, 256 k-points, 1,372-point k-mesh for the density of states): 55 s each on 16 vCPUs (AMD EPYC).", "Of these, the runs added for the analysis of the shells (methods run: r²SCAN) used 15 vCPU-minutes.", "Of these, the runs added for the analysis of the Fermi level (methods run: r²SCAN) used 15 vCPU-minutes.", "A calculation may also rest on runs that weren't added for it."]}}